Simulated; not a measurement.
{"formula": "BaCa2Pt", "space_group": "Cmcm", "property": "relaxed structure and formation energy", "method": {"name": "r²SCAN", "program": "our DFT code", "known_error": "On layered and molecular crystals in our tests, it missed measured formation enthalpies by 0.09 eV per atom on average, and without dispersion forces made volumes 4% too large. Its competing phases and elements may have used any of our builds. Put on one zero, their energies agreed within 0.13 meV per atom in nine of ten, but about one magnetic run in fifty ended in another state."}, "notes": ["A learned potential took the relaxation's first steps, and DFT finished it. No distortion of lower symmetry was looked for, except any that an order of spins or orbitals brings, so the crystal may be unstable against one.", "The values with spin–orbit coupling rest on a further run, with no atom moved. All the others leave it out. In our tests on six compounds, our DFT code and VASP differed by 0.01 eV per atom on average in the coupling's effect on the formation energy.", "The hull is built from a list of measured and predicted phases of these elements, in the same method. Most of those were relaxed by a learned potential and then loosely by DFT, which in a few left the potential's cell as it was.", "In our tests the cohesive energies of 22 transition metals missed by 0.4 eV per atom on average, and a compound carries its elements' errors in proportion.", "The states at the Fermi level are averaged over about 0.1 eV.", "The formation energy is relative to bcc Ba, fcc Ca and fcc Pt.", "Our list of phases has no other structure of this formula, so none was compared."], "caution": "Some of these results are doubtful; see the notes after them.", "structure": {"cell": {"a": 4.235, "b": 13.985, "c": 9.551}, "sites": [["Ba", "4c", 0, 0.0744, 0.25], ["Ca", "8f", 0, 0.3379, 0.0712], ["Pt", "4c", 0, 0.7453, 0.25]], "relaxed_in": "r²SCAN", "before_relaxation": {"source": "a calculated one from the Alexandria database", "space_group": "Cmcm", "cell": {"a": 4.325, "b": 13.598, "c": 9.516}, "sites": [["Ba", "4c", 0, 0.0688, 0.25], ["Ca", "8f", 0, 0.3394, 0.0681], ["Pt", "4c", 0, 0.7489, 0.25]]}}, "values": {"formation_energy_eV_per_atom": -0.582, "energy_above_hull_meV_per_atom": 50, "cohesive_energy_eV_per_atom": 3.55, "band_gap_eV": 0.0, "states_at_fermi_level_per_eV_per_atom": 0.51, "unenhanced_sommerfeld_coefficient_mJ_per_K2_per_mol_of_atoms": 1.21, "density_g_per_cm3": 4.84, "volume_Å3_per_atom": 35.36, "magnetic_order": "none", "formation_energy_with_spin_orbit_eV_per_atom": -0.558, "band_gap_with_spin_orbit_eV": 0.0, "states_at_fermi_level_with_spin_orbit_per_eV_per_atom": 0.53, "dimensions_of_bonding": 2, "is_polar": false, "nearest_neighbours_Å": {"Ca–Pt": 3.01, "Ba–Pt": 3.19}, "neighbours": {"Ba": "2 Pt at 3.19 Å (83° apart) and 4 Ca at 3.92 Å", "Ca": "3 Pt (2 at 3.01 and 1 at 3.28 Å), 3 Ca (1 at 3.42 and 2 at 3.52 Å) and 2 Ba at 3.92 Å", "Pt": "6 Ca (4 at 3.01 and 2 at 3.28 Å) and 2 Ba at 3.19 Å"}, "lowest_mixture_of_other_formulas": [{"formula": "Ca5Pt2", "space_group": "C2/c", "share_of_atoms": 0.7, "formation_energy_eV_per_atom": -0.738, "structure_is_from": "the Materials Project"}, {"formula": "Ba4Pt", "space_group": "P2/m", "share_of_atoms": 0.25, "formation_energy_eV_per_atom": -0.463, "structure_is_from": "OQMD"}, {"formula": "Ba", "share_of_atoms": 0.05}], "energy_above_that_mixture_meV_per_atom": 50}, "notes_on_the_results": {"notes": ["The strongest bonds, judged by their lengths, form layers, and the shortest contact between those is Ba–Ca at 4.28 Å.", "No moments survive from a start with parallel spins.", "The Ba–Ca contact of 4.28 Å isn't counted as a bond, but is at most 5% longer than the mean of the bonds in the metals Ba and Ca, so the crystal's bonding may well be three-dimensional after all."]}, "run_times": {"relaxation_and_ground_state": ["The learned potential PET-MAD, first guess at the structure, which DFT may not use (8 atoms): 12 s on 4 vCPUs (AMD EPYC).", "Our DFT code, r²SCAN single point, 3 runs (8 atoms): from 9 s (120 k-points, light settings) to 25 s (48 k-points, spin-polarised) on 4 vCPUs (AMD EPYC), summing to 54 s.", "Our DFT code, r²SCAN relaxation, 3 runs (8 atoms): from 10 s (144 k-points, 4 steps) to 21 s (400 k-points, 5 steps) on 16 vCPUs (AMD EPYC), summing to 42 s.", "Our DFT code, r²SCAN single point with band energies (8 atoms, 162 k-points, bands at 168 k-points): 13 s on 16 vCPUs (AMD EPYC).", "Our DFT code, r²SCAN single point with density of states (8 atoms, 81 k-points, 648-point k-mesh for the density of states): 8 s on 16 vCPUs (AMD EPYC).", "Our DFT code, r²SCAN+SOC single point with density of states (8 atoms, 81 k-points, 648-point k-mesh for the density of states): 31 s on 16 vCPUs (AMD EPYC).", "Together these used 29 vCPU-minutes."]}}